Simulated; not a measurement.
{"title": "On amorphous AlF₃, one Al atom takes 3 HCOO in exchange for the surface's halide", "sort": "ligand exchange", "process": "A model of a step in thermal atomic layer etching. Materials and reagents are varied systematically, so this pair needn't be a known or workable etch.", "surface": "amorphous AlF₃. The reacting atom is one of the top Al atoms, chosen for its low coordination. It starts with 5 F as neighbours, of which 1 F is terminal.", "notation": "Each energy is that of its equation's right side less the left, so it's negative where energy is released. What isn't in square brackets is a gas.", "series": [{"series": "On fluorides and fluorinated surfaces, a metal atom takes 3 HCOO in exchange for the surface's halide", "what_changes": "the surface", "here": "amorphous AlF₃"}, {"series": "On surfaces of AlF₃, a metal atom takes 3 HCOO in exchange for the surface's halide", "what_changes": "the face or the site", "here": "amorphous AlF₃"}, {"series": "On amorphous AlF₃, one Al atom takes 3 of an anionic ligand in exchange for the surface's halide", "what_changes": "the ligand", "here": "HCOO"}, {"series": "On amorphous AlF₃, one Al atom takes one HCOO after another", "what_changes": "their number", "here": 3}, {"series": "On fluorides and fluorinated surfaces, a metal atom takes as many HCOO as its valence", "what_changes": "the surface", "here": "amorphous AlF₃"}], "method": {"slab": "The slab is the lowest of 16 melts that were quenched within about 25 ps by the learned potential PET-MAD with D3(BJ). Both its sides were relaxed in r²SCAN+rVV10 before its lowest atoms were held. For this record DFT relaxed all but the 46 held atoms of the slab's 104 (Al₂₆F₇₈), in a periodic cell of 11.80 by 11.80 Å at 90° (1.39 nm²) that is 30 Å high.", "dft": "Plane-wave PAW DFT in our DFT code, with a cutoff of 570 eV (around which the plane waves fade out), the Γ point alone, Gaussian smearing of 0.02 eV and a dipole correction. Each gas is one molecule in a box, at the same cutoff. Structures were converged on r²SCAN+rVV10's own forces, to 0.03 eV/Å unless a doubt says otherwise, by our optimiser, in which a learned potential only chooses the next point. Each energy is then a single point with a search for lower electronic states, magnetic ones included. The values in HSE06-D3(BJ), rev-vdW-DF2, RPBE and ωB97M-V are such single points on r²SCAN+rVV10's structures, and not those methods' own minima or saddles. RPBE has no dispersion term, so can put a state that dispersion binds, as it does a large adsorbed molecule, far too high.", "search": "Each changed surface was searched with the potential PET-MAD-S 1.6, learned from r²SCAN without spin, with D3(BJ) added, in 432 to 576 relaxations from random starts, short hot dynamics, ligands placed anew and hops of anions. Only forms in which every ligand is whole and bonded to the reacting atom, and no other metal atom has moved by over 1.6 Å, were counted. Those counts include a deeper search, from new starts and with more moves of anions, for the surface with 2 HCOO on its Al atom and 2 F fewer, the surface with 3 HCOO on its Al atom and 3 F fewer and the surface without its Al atom and 3 F. The vacancy was also searched without the limit on moves, which gained 0.1 eV at most. More starts were then made from these states' forms and their relatives' (with other ligands, or more or fewer, on this slab or a like one), and most were first relaxed and ranked with a second learned potential. Such a start led DFT to the given form of [the surface with 2 HCOO on its Al atom and 2 F fewer] and [the surface with 3 HCOO on its Al atom and 3 F fewer]. This record's counts and times leave out that ranking, and the starts that weren't kept. Molecules' shapes and spins were searched with the learned potential OrbMol-v2. DFT relaxed the lowest one or few of each, and its own lowest is given. A lower form may exist."}, "known_errors": ["This sort missed our check against the temperatures at which chlorosilanes and TiCl₄ begin to etch fluoride powders, which tests only an order. Over 17 cases, the energy of an atom's whole removal from one flat face in r²SCAN+rVV10 put 28 of 38 like pairs (74%) in the measured order, where the mark was 75% and chance gives 50%. Those cases rest on seven slabs, and no other ligand or sort of surface was tested.", "A search with twice the effort and another seed led DFT to a form of one of the changed surfaces over 0.1 eV lower in 11 of 46 repeated cases (by up to 1.33 eV). Those repeats were made without any deeper search. On halides, slabs with 1.5 to 2.1 times the atoms changed 12 cases' energies by 0.076 eV on average (2.1% of their mean size), and by at most 0.22. VASP, on the same structures and where it found the same total moments, changed 26 cases' energies by 0.035 eV on average (1.3% of their mean size), and by at most 0.18. A finer k-mesh changed 24 cases' energies by 0.007 eV on average (0.2% of their mean size), and by at most 0.08.", "With two or more ligands on the atom, one search alone can miss a far lower form. ", "Molecules and crystals passed our check of the changes between like cases, against measured or tabulated enthalpies, which include the vibrations that these energies lack. r²SCAN+rVV10's mean errors, with their shares of the enthalpies' mean size, were 0.17 eV (5%) for 19 sublimations of halides, 0.10 eV (9%) for 13 gaseous dimers and adducts, 0.31 eV (33%) for 9 gas reactions that each exchange two to four F for Cl (half of it from InF₃ alone) and 0.33 eV (35%) for 4 reactions that form gaseous acetylacetonates. In the first two groups its values mostly lie above the enthalpies. On r²SCAN+rVV10's structures the four shares were 4, 8, 50 and 52% in HSE06-D3(BJ); 11, 10, 39 and 46% in rev-vdW-DF2; 43, 42, 41 and 53% in RPBE; 4, 5, 35 and 24% in ωB97M-V.", "Energies are electronic ones, extrapolated to no smearing, with no zero-point, thermal or entropy terms and no spin–orbit coupling. They hold for this slab and coverage, and the slab's size wasn't varied for this case.", "These are differences between minima. No barrier was calculated, nor any decomposition of the ligands, and each gas is the one written molecule, though some would condense or form larger ones."], "doubts": ["An amorphous surface has many unlike sites, and this is one site of one small model."], "values": [{"quantity": "energy to take up the last ligand from its acid", "definition": "[the surface with 2 HCOO on its Al atom and 2 F fewer] + HCOOH → [the surface with 3 HCOO on its Al atom and 3 F fewer] + HF", "eV": {"r²SCAN+rVV10": 0.58, "HSE06-D3(BJ)": 0.54, "rev-vdW-DF2": 0.59, "RPBE": 1.0, "ωB97M-V": 0.52}, "agreement": "The 4 methods with dispersion agree on the sign, and span 0.07 eV, or 12% of r²SCAN+rVV10's value. RPBE, without dispersion, has the same sign as r²SCAN+rVV10."}, {"quantity": "energy for the atom to leave with its ligands", "definition": "[the surface with 3 HCOO on its Al atom and 3 F fewer] → [the surface without its Al atom and 3 F] + Al(HCOO)₃", "eV": {"r²SCAN+rVV10": 4.61, "HSE06-D3(BJ)": 4.23, "rev-vdW-DF2": 3.94, "RPBE": 1.84, "ωB97M-V": 4.55}, "agreement": "The 4 methods with dispersion agree on the sign, and span 0.67 eV, or 15% of r²SCAN+rVV10's value. RPBE, without dispersion, has the same sign as r²SCAN+rVV10."}, {"quantity": "energy for the atom to leave as its plain halide", "definition": "[the starting surface] → [the surface without its Al atom and 3 F] + AlF₃", "eV": {"r²SCAN+rVV10": 4.39, "HSE06-D3(BJ)": 3.93, "rev-vdW-DF2": 3.69, "RPBE": 2.43, "ωB97M-V": 4.2}, "agreement": "The 4 methods with dispersion agree on the sign, and span 0.70 eV, or 16% of r²SCAN+rVV10's value. RPBE, without dispersion, has the same sign as r²SCAN+rVV10."}, {"quantity": "energy of the whole removal from this site", "definition": "[the starting surface] + 3 HCOOH → [the surface without its Al atom and 3 F] + Al(HCOO)₃ + 3 HF", "eV": {"r²SCAN+rVV10": 4.18, "HSE06-D3(BJ)": 3.77, "rev-vdW-DF2": 3.7, "RPBE": 2.81, "ωB97M-V": 4.01}, "agreement": "The 4 methods with dispersion agree on the sign, and span 0.48 eV, or 11% of r²SCAN+rVV10's value. RPBE, without dispersion, has the same sign as r²SCAN+rVV10."}], "notes": ["With 2 HCOO, 1 of the surface's own F has gone to a new site, and that state's energy includes this, on which the methods can differ much.", "With 3 HCOO, 1 of the surface's own F has gone to a new site, and that state's energy includes this, on which the methods can differ much."], "states": {"about": "All of these are r²SCAN+rVV10's, unless a key names another method. An atom's number is its place in the cell, and a bonded neighbour is any atom within about 1.3 times the sum of the covalent radii. A slab's gap and edges are those of the whole thin slab at its k-points, surface states and underside included, so they aren't the material's own. Where a molecule has no bound empty level, its LUMO is a state of its box. The dipole is the whole cell's, and is positive where its positive end is on top. Numbers differ from state to state. Positions are those of the reacting atom, its ligands and their bonded neighbours, or of the atoms around a vacancy, with the vacuum along +z.", "each": [{"state": "the starting surface", "formula": "Al₂₆F₇₈", "bonded_neighbours_Å": {"Al17": "F99 1.64, F79 1.80, F37 1.80, F102 1.83, F95 1.86"}, "bonds_that_tie_it_to_the_surface_Å": {"Al17": [1.8, 1.8, 1.83, 1.86]}, "bader_charges_e": {"Al17": 2.64}, "gap_eV": {"r²SCAN+rVV10": 6.56, "HSE06-D3(BJ)": 7.94}, "band_edges_from_the_vacuum_eV": {"r²SCAN+rVV10": {"highest_filled": -9.36, "lowest_empty": -2.8}, "HSE06-D3(BJ)": {"highest_filled": -10.57, "lowest_empty": -2.63}}, "dipole_e_Å": 0.62, "positions_Å": "Al17 8.90 16.93 15.01; F37 7.12 16.92 14.73; F79 10.69 17.07 14.83; F95 8.91 18.77 14.82; F99 8.87 16.38 16.55; F102 8.98 15.66 13.69"}, {"state": "the surface with 2 HCOO on its Al atom and 2 F fewer", "formula": "Al₂₆C₂H₂O₄F₇₆", "other_starts_relaxed_by_dft_lie_higher_by_eV": [0.95, 1.01, 1.08, 1.23], "bonded_neighbours_Å": {"Al17": "F100 1.77, F37 1.79, F79 1.82, O107 1.80, O105 1.83"}, "bonds_that_tie_it_to_the_surface_Å": {"Al17": [1.77, 1.79, 1.82]}, "ligands'_bonds_to_metal_atoms_Å": ["HCOO: O103–Al14 1.86, O105–Al17 1.83", "HCOO: O107–Al17 1.80, O109–Al24 1.89"], "rise_from_its_starting_place_Å": -0.16, "bader_charges_e": {"Al17": 2.63, "O103": -1.35, "O105": -1.35, "O107": -1.36, "O109": -1.34, "sum over the ligands": -1.68}, "gap_eV": {"r²SCAN+rVV10": 5.63, "HSE06-D3(BJ)": 7.3}, "dipole_e_Å": 1.38}, {"state": "the surface with 3 HCOO on its Al atom and 3 F fewer", "formula": "Al₂₆C₃H₃O₆F₇₅", "other_starts_relaxed_by_dft_lie_higher_by_eV": [0.19, 0.41, 0.41, 0.47, 0.59, 0.69], "bonded_neighbours_Å": {"Al17": "F99 1.78, F79 1.82, O106 1.80, O104 1.84, O110 1.88"}, "bonds_that_tie_it_to_the_surface_Å": {"Al17": [1.78, 1.82]}, "ligands'_bonds_to_metal_atoms_Å": ["HCOO: O102–Al14 1.86, O104–Al17 1.84", "HCOO: O106–Al17 1.80, O108–Al24 1.88", "HCOO: O110–Al17 1.88, O110–Al22 1.91"], "rise_from_its_starting_place_Å": -0.11, "bader_charges_e": {"Al17": 2.62, "O102": -1.35, "O104": -1.35, "O106": -1.36, "O108": -1.34, "O110": -1.42, "O112": -1.19, "sum over the ligands": -2.53}, "gap_eV": {"r²SCAN+rVV10": 5.25, "HSE06-D3(BJ)": 6.65}, "band_edges_from_the_vacuum_eV": {"r²SCAN+rVV10": {"highest_filled": -7.92, "lowest_empty": -2.67}, "HSE06-D3(BJ)": {"highest_filled": -8.83, "lowest_empty": -2.17}}, "dipole_e_Å": 1.4, "positions_Å": "Al14 8.91 19.78 13.25; Al17 8.76 16.51 14.90; Al22 6.08 17.84 13.71; Al24 10.09 14.66 12.52; F79 10.43 17.21 14.68; F99 8.81 15.73 13.31; O102 9.15 19.73 15.10; C103 8.85 19.06 16.11; O104 8.57 17.84 16.16; H105 8.84 19.60 17.07; O106 9.48 15.15 15.84; C107 10.32 14.30 15.42; O108 10.68 14.14 14.22; H109 10.79 13.65 16.16; O110 6.89 16.49 14.80; C111 6.26 15.39 15.34; O112 6.84 14.37 15.50; H113 5.22 15.59 15.62"}, {"state": "HCOOH", "formula": "CH₂O₂", "bonded_neighbours_Å": {"H1": "O2 0.97"}, "bader_charges_e": {"H1": 0.59, "O4": -1.21}}, {"state": "HF", "formula": "HF", "bonded_neighbours_Å": {"H1": "F2 0.92"}, "bader_charges_e": {"H1": 0.72, "F2": -0.72}}, {"state": "the surface without its Al atom and 3 F", "formula": "Al₂₅F₇₅", "other_starts_relaxed_by_dft_lie_higher_by_eV": [0.28, 0.29, 0.43, 0.45, 0.72], "bonded_neighbours_Å": {"F36": "Al21 1.72, Al14 1.96", "F92": "Al14 1.66", "Al10": "F100 1.73, F44 1.73, F66 1.75, F70 1.76, F59 1.83", "Al14": "F92 1.66, F35 1.85, F45 1.86, F66 1.86, F89 1.87, F36 1.96", "Al21": "F26 1.71, F36 1.72, F37 1.75, F42 1.80, F75 1.82", "Al23": "F76 1.71, F97 1.73, F59 1.74, F96 1.76, F34 1.80", "F96": "Al23 1.76, Al16 1.88", "Al16": "F30 1.63, F87 1.76, F88 1.80, F81 1.87, F96 1.88"}, "gap_eV": {"r²SCAN+rVV10": 6.15, "HSE06-D3(BJ)": 7.52}, "dipole_e_Å": 0.1, "positions_Å": "Al10 11.56 5.80 13.32; Al14 8.76 7.96 13.40; Al16 12.35 1.02 14.53; Al21 5.82 6.28 13.56; Al23 10.15 2.70 12.50; F36 7.53 6.43 13.46; F92 8.89 7.92 15.05; F96 10.89 2.07 13.97"}, {"state": "Al(HCOO)₃", "formula": "AlC₃H₃O₆", "bonded_neighbours_Å": {"Al1": "O4 1.92, O8 1.92, O2 1.92, O12 1.92, O10 1.92, O6 1.92, C3 2.24, C7 2.24, C11 2.24"}, "bader_charges_e": {"Al1": 2.58, "O2": -1.32, "O4": -1.32, "O6": -1.32, "O8": -1.32, "O10": -1.32, "O12": -1.32}, "homo_lumo_gap_eV": {"r²SCAN+rVV10": 6.52, "HSE06-D3(BJ)": 7.87}, "positions_Å": "Al1 7.97 8.92 8.78; O2 8.67 9.26 10.54; C3 9.78 9.48 9.98; O4 9.84 9.38 8.72; H5 10.66 9.76 10.57; O6 6.33 8.06 9.29; C7 6.94 6.96 9.16; O8 8.16 7.00 8.81; H9 6.44 6.01 9.34; O10 7.57 9.13 6.91; C11 7.20 10.31 7.20; O12 7.28 10.67 8.41; H13 6.82 10.99 6.43"}, {"state": "AlF₃", "formula": "AlF₃", "bonded_neighbours_Å": {"Al1": "F4 1.63, F3 1.63, F2 1.63"}, "bader_charges_e": {"Al1": 2.6, "F4": -0.87}}]}, "run_times": ["r²SCAN+rVV10 relaxation in our DFT code, with the learned potential PET-MAD choosing the steps, 24 runs (100 to 113 atoms): 39 to 219 s each on 16 vCPUs (AMD EPYC, AMD EPYC 9755, Intel Xeon).", "r²SCAN+rVV10 single point in our DFT code, with a search for lower electronic states, 24 runs (100 to 113 atoms): 45 to 218 s each on 16 vCPUs (AMD EPYC, AMD EPYC 9755, Intel Xeon).", "search for low forms with the learned potential PET-MAD and D3(BJ), 7 runs (100 to 113 atoms): 1,237 to 3,868 s each on 16 vCPUs (AMD EPYC, Intel Xeon).", "search for low forms with the learned potential PET-MAD and D3(BJ), 4 runs (100 to 104 atoms): 1,318 to 2,254 s each on 32 vCPUs (AMD EPYC).", "rev-vdW-DF2 single point in our DFT code, with a search for lower electronic states, 5 runs (100 to 113 atoms): 31 to 109 s each on 16 vCPUs (AMD EPYC, AMD EPYC 9755).", "RPBE single point in our DFT code, with a search for lower electronic states, 5 runs (100 to 113 atoms): 21 to 110 s each on 16 vCPUs (AMD EPYC, AMD EPYC 9755, Intel Xeon).", "HSE06-D3(BJ) single point in our DFT code, with a search for lower electronic states, 2 runs (100 to 104 atoms): 11 s each on one H200.", "ωB97M-V single point in our DFT code, with a search for lower electronic states, 2 runs (100 to 104 atoms): 31 to 33 s each on one H200.", "HSE06-D3(BJ) single point in our DFT code, with a search for lower electronic states, 3 runs (100 to 113 atoms): 15 to 17 s each on one H100.", "ωB97M-V single point in our DFT code, with a search for lower electronic states, 3 runs (100 to 113 atoms): 34 to 36 s each on one H100.", "search for a molecule's low forms with the learned potential OrbMol-v2, 4 runs (2 to 13 atoms): 11 to 40 s each on 8 vCPUs (AMD EPYC).", "r²SCAN+rVV10 relaxation of a molecule in our DFT code, with the learned potential OrbMol-v2 choosing the steps, 4 runs (2 to 13 atoms): 12 to 40 s each on 16 vCPUs (AMD EPYC).", "r²SCAN+rVV10 single point of a molecule in our DFT code, with a search for lower electronic states, 4 runs (2 to 13 atoms): 29 to 101 s each on 8 vCPUs (AMD EPYC).", "rev-vdW-DF2 single point of a molecule in our DFT code, with a search for lower electronic states, 4 runs (2 to 13 atoms): 18 to 66 s each on 8 vCPUs (AMD EPYC).", "RPBE single point of a molecule in our DFT code, with a search for lower electronic states, 4 runs (2 to 13 atoms): 9 to 40 s each on 8 vCPUs (AMD EPYC).", "HSE06-D3(BJ) single point of a molecule in our DFT code, with a search for lower electronic states, 3 runs (2 to 5 atoms): 19 to 28 s each on 8 vCPUs (AMD EPYC).", "ωB97M-V single point of a molecule in our DFT code, with a search for lower electronic states, 3 runs (2 to 5 atoms): 63 to 72 s each on 8 vCPUs (AMD EPYC).", "HSE06-D3(BJ) single point of a molecule in our DFT code, with a search for lower electronic states (13 atoms): 14 s on one H200.", "ωB97M-V single point of a molecule in our DFT code, with a search for lower electronic states (13 atoms): 21 s on one H200."]}